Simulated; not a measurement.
{"formula": "Rb3Ce2MgS6", "space_group": "C2/m", "property": "Bader charges", "method": {"name": "r²SCAN+rVV10, with Bader's analysis of the density", "program": "our DFT code", "known_error": "In our tests on over 100 crystals, our DFT code's and VASP's mean charges of an element differed by 0.01 e in the median, and by about 0.3 e at most, in perchlorates, where our DFT code's match a calculation with all the electrons."}, "notes": ["A Bader charge is not an oxidation state: in a salt it's usually smaller, and in an alloy it also counts how the atoms share the space.", "Our own script averages the atoms' charges, and gives any maximum of the density on a bond between two like atoms of a non-metal or metalloid to those atoms.", "Electrons between the atoms, as in an electride, count as an atom's unless the density has a maximum there.", "The remaining notes are on the crystal's structure and ground state.", "r²SCAN leaves the 4f electron of trivalent Ce at the Fermi level, which can make an insulator a metal. A partly filled 4f shell has several states in r²SCAN, and a calculation can end in one that is up to 0.1 eV per atom above the lowest.", "r²SCAN+rVV10 can give a metal moments that are too large, or that the real one lacks, and can choose the wrong order."], "caution": "The crystal's structure or ground state is in some doubt; see the notes after the results.", "values": {"mean_charges_e": {"Rb": 0.8, "Ce": 1.96, "Mg": 1.71, "S": -1.34}, "mean_basin_volumes_Å3": {"Rb": 27.5, "Ce": 19.3, "Mg": 6.4, "S": 33.4}}, "structure": {"cell": {"a": 7.065, "b": 12.243, "c": 7.937, "beta": 107.26}, "sites": [["Rb", "2a", 0, 0, 0], ["Rb", "4g", 0, 0.3344, 0], ["Ce", "4h", 0, 0.1668, 0.5], ["Mg", "2d", 0, 0.5, 0.5], ["S", "4i", 0.2373, 0, 0.6912], ["S", "8j", 0.2274, 0.3369, 0.6925]], "relaxed_in": "r²SCAN+rVV10", "starting_structure": "a calculated one from the Alexandria database"}, "ground_state": {"method": "r²SCAN+rVV10", "program": "our DFT code", "energy_above_hull_meV_per_atom": 13, "magnetic_order": "ferromagnetic", "kind_of_order_is_decided_in_this_method": false}, "notes_on_the_results": {"notes": ["The remaining notes are on the crystal's structure and ground state.", "The magnetic order is undecided, since the lowest states are too close to rank with confidence.", "The magnetic order is in doubt, since the runs that ranked the orders may have filled the orbitals differently.", "The ground state's Fermi level lies less than 0.1 eV above a gap of about 1.3 eV, with 1 electron between them for every 12 atoms, and less than 0.1 eV below a gap of about 0.6 eV, with 1 hole between them for every 12 atoms."]}, "run_times": {"this_property": ["Our DFT code, r²SCAN+rVV10 single point with Bader charges (12 atoms, 294 k-points, spin-polarised): 45 s on 16 vCPUs (AMD EPYC)."]}}